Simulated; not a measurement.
{"formula": "LiTlUBr6", "space_group": "P-31c", "property": "relaxed structure and formation energy", "method": {"name": "r²SCAN+U (U = 1 eV on uranium)", "program": "dft", "known_error": "On oxides and halides of Ce and uranium in our tests, it missed measured formation enthalpies by 0.04 eV per atom on average."}, "notes": ["A learned potential took the relaxation's first steps, and DFT finished it. No distortion of lower symmetry was looked for, except any that an order of spins or orbitals brings, so the crystal may be unstable against one.", "The values with spin–orbit coupling rest on a further run, with no atom moved and the spins started along c. All the others leave it out.", "The hull is built from a list of measured and predicted phases of these elements, in the same method. Most of those were relaxed by a learned potential and then loosely by DFT, which in a few left the potential's cell as it was.", "The energies of the metals with a U, and of O₂, F₂ and Cl₂, each have a shift that is fitted to measured formation enthalpies.", "The formation energy is relative to bcc Li, hcp Tl, uranium's fitted energy and solid Br₂.", "Our list of phases has no other structure of this formula, so none was compared.", "The moments on uranium are the spins alone, without the orbital moment, which opposes the spin and is usually as large or larger. The real moments on uranium, and their order, may be quite different, or they may vanish.", "Uranium has no stable isotope, so this crystal is radioactive.", "The formation energy isn't corrected for spin–orbit coupling.", "In our tests on UO₂, CeO₂ and CeF₃, the gap in r²SCAN+U was about 1 to 3 eV too narrow (against the measured gaps in Chen and Kaltsoyannis, J. Phys. Chem. C 126, 11426, 2022; Lukens et al., Chemical Science, 2023; and Itoh et al., Journal of Luminescence, 2009).", "With spin–orbit coupling a gap in r²SCAN+U is usually too narrow, so it needn't be nearer the real one than the gap without.", "r²SCAN+U can choose the wrong magnetic order, or give one to a crystal that really has none."], "caution": "Some of these results are doubtful; see the notes after them.", "structure": {"cell": {"a": 7.151, "c": 14.525}, "sites": [["Li", "2c", "1/3", "2/3", 0.25], ["Tl", "2b", 0, 0, 0], ["U", "2d", "2/3", "1/3", 0.25], ["Br", "12i", -0.002, 0.3668, 0.6388]], "relaxed_in": "r²SCAN+U (U = 1 eV on uranium)", "before_relaxation": {"source": "a calculated one from the Alexandria database", "space_group": "P-31c", "cell": {"a": 7.199, "c": 14.738}, "sites": [["Li", "2c", "1/3", "2/3", 0.25], ["Tl", "2b", 0, 0, 0], ["U", "2d", "2/3", "1/3", 0.25], ["Br", "12i", 0.0004, 0.3677, 0.6408]]}}, "values": {"formation_energy_eV_per_atom": -1.515, "energy_above_hull_meV_per_atom": 16, "band_gap_eV": 1.55, "gap_is_direct": false, "least_direct_gap_eV": 1.67, "density_g_per_cm3": 4.8, "volume_Å3_per_atom": 35.74, "magnetic_order": "ferromagnetic", "kind_of_order_is_decided_in_this_method": false, "net_moment_μB_per_formula_unit": 2.0, "band_gap_with_spin_orbit_eV": 1.26, "dimensions_of_bonding": 3, "is_polar": false, "nearest_neighbours_Å": {"Li–Br": 2.78, "U–Br": 2.8, "Tl–Br": 3.31}, "neighbours": {"Li": "6 Br at 2.78 Å [LiBr₆ octahedron, angles 85 to 97°]", "Tl": "6 Br at 3.31 Å [TlBr₆ octahedron, angles 87 to 93°]", "U": "6 Br at 2.80 Å [UBr₆ octahedron, angles 84 to 97°]", "Br": "1 Li at 2.78 Å, 1 U at 2.80 Å and 1 Tl at 3.31 Å"}, "lowest_mixture_of_other_formulas": [{"formula": "Li2UBr6", "space_group": "P-31c", "share_of_atoms": 0.5, "formation_energy_eV_per_atom": -1.682, "structure_is_from": "the Materials Project"}, {"formula": "Tl2UBr6", "space_group": "P2_1/c", "share_of_atoms": 0.5, "formation_energy_eV_per_atom": -1.382, "structure_is_from": "Alexandria"}], "energy_above_that_mixture_meV_per_atom": 16}, "notes_on_the_results": {"notes": ["Through its 6 Br, Li shares edges with 3 U, and corners with 6 Tl. Through its 6 Br, Tl shares corners with 6 Li and 6 U. Through its 6 Br, U shares edges with 3 Li, and corners with 6 Tl.", "The magnetic order is undecided, since the lowest states are too close to rank with confidence. The spins lie 7.2 Å or more apart and hardly couple, so they would be paramagnetic at all but the lowest temperatures.", "The gap depends on the order: in r²SCAN+U and on the same k-points, another state, with opposed spins and no net moment, has a gap that is 0.10 eV wider.", "Occupations of the f shells' natural orbitals, out of 1 for each spin, with U = 1 eV on uranium: U, majority 1.00 × 2, 0.15 × 2, 0.07, 0.04 × 2 and minority 0.09 × 2, 0.08, 0.04 × 2, 0.02, 0.00. These 5f orbitals are found without spin–orbit coupling, which would mix them, so the real states are combinations of them.", "The electrons with a U may settle in several states, and this is the lowest that a search found in this cell.", "The band gap is indirect, from Γ to M. Both edges of the gap belong to the majority spin. The least direct gap within one spin lies at Γ."]}, "run_times": {"relaxation_and_ground_state": ["The learned potential PET-OMat, first guess at the structure, which DFT may not use (18 atoms): 7 s on 4 vCPUs (AMD EPYC).", "r²SCAN+U single point, 9 runs (18 atoms): from 18 s (12 k-points, light settings) to 79 s (32 k-points, spin-polarised) on 4 vCPUs (Intel Xeon), summing to 6.0 min.", "r²SCAN+U single point, 4 runs (36 atoms, spin-polarised, light settings): from 16 s (6 k-points) to 46 s (16 k-points) on 16 vCPUs (Intel Xeon), summing to 99 s.", "r²SCAN+U search for the lowest filling of the orbitals, 2 runs (18 atoms, 4 k-points, spin-polarised, light settings): 21 to 22 s each on 4 vCPUs (Intel Xeon).", "r²SCAN+U relaxation, 3 runs (18 atoms, spin-polarised): from 37 s (75 k-points, 2 steps) to 1.7 min (32 k-points, 9 steps) on 16 vCPUs (Intel Xeon), summing to 3.4 min.", "r²SCAN+U single point with band energies, 3 runs (18 atoms, spin-polarised): from 15 s (12 k-points, bands at 13 k-points) to 48 s (75 k-points, bands at 30 k-points) on 16 vCPUs (Intel Xeon), summing to 91 s.", "r²SCAN+U+SOC single point with band energies, 2 runs (18 atoms, 12 k-points): 2.0 min (bands at 13 k-points) and 10 min (with a search for the band edges over many further k-points) on 16 vCPUs (Intel Xeon).", "Together these used 5.5 vCPU-hours."]}}